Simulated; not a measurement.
{"material": "amorphous Hf₆₇La₃₃ oxynitride with 36% N", "nominal_atomic_percent": {"Hf": 26.22, "La": 12.92, "N": 21.91, "O": 38.95}, "how_its_cells_were_made": "The learned potential PET-MAD-S 1.6 cooled 6 melts of about 99 atoms (starting temperature 4300 to 4500 K) at 96 to 99 K/ps, with its pressure corrected to DFT's, to 45% of their starting temperature, and then to 300 K in a few ps. VASP, in r²SCAN+rVV10 without spin, then relaxed each glass's atoms and volume at 0 K. Springs kept the hot anions from pairing. So fast a quench leaves more disorder than a real glass has, and the composition may really crystallise or unmix.", "cells": 6, "density": {"method": "The volume that VASP's r²SCAN+rVV10 gave after the learned potential's quench.", "known_error": "It was 4% from the measured density (root mean square) in 45 oxide glasses and dense films.", "g_per_cm3": 8.51}, "thermal_conductivity": {"method": "Calculated by the harmonic theory of Allen and Feldman, in r²SCAN+rVV10 without spin, by our plane-wave PAW DFT code. That relaxed each cell's atoms again at its volume, to 0.003 eV/Å, and found its force constants by perturbation theory, at 500 eV and Γ. They were interpolated to 4×4×4 wavevectors, with the long-ranged forces of the Born charges. A mode's diffusivity sums its couplings to the others by the heat flux, and we gave that sum's delta function a Gaussian's standard deviation of 0.94 to 1 meV, which is four spacings of the lower half of the modes. The modes have Bose–Einstein statistics, and the structure is frozen at every temperature. Anharmonicity, the long free paths of sound waves, any electrons' heat and a film's interfaces are left out.", "known_error": "It usually reads low, and it failed its check on films. For about 55 bulk oxide glasses at room temperature, it gave a median 0.8 of the measured value, and 0.65 to 1.1 for eight in ten. About a quarter of those were measured as diffusivities, which we multiplied by our own heat capacities. For 19 oxide and nitride films the median was 0.8 too, but that range was 0.5 to 1.6, and it predicted the changes between one laboratory's films no better than assuming none. In–Zn and In–Ga–Zn oxides read 0.45 to 0.75, and no oxide of Hf or Zr could be checked. Other temperatures are nearly unchecked, and the cold values can be much lower still, as Si₃N₄'s was at 100 K.", "numerical_tests": "In tests on three to fourteen oxide cells each, other k-points, a higher cutoff or HSE06 moved the value at 300 K by under 2%. Twice the atoms moved Al₂O₃'s by 2%, and SiO₂'s by −1 ± 8%. VASP's force constants, with our own sum, agreed within 3% in two cells.", "cautions": ["Some of these results are doubtful; see the notes after them."], "at_300_k_w_per_m_k": 0.755, "its_standard_error_over_the_cells": 0.02, "by_cell_at_300_k_w_per_m_k": {"1": 0.777, "2": 0.776, "3": 0.683, "4": 0.764, "5": 0.74, "6": 0.789}, "thermal_diffusivity_at_300_k_mm2_per_s": 0.334, "by_temperature_w_per_m_k": {"100 K": 0.408, "150 K": 0.54, "200 K": 0.637, "250 K": 0.706, "300 K": 0.755, "400 K": 0.815, "500 K": 0.847, "600 K": 0.867}, "notes_on_the_results": {"cautions": ["In cell 2, some interpolated modes away from Γ are imaginary, and are left out."]}}, "minimum_thermal_conductivity": {"method": "Cahill and Pohl's formula, for comparison, with the speeds of sound from Voigt's averages of VASP's r²SCAN+rVV10 elastic constants. For those a learned potential proposed how the ions follow a strain.", "known_error": "For about 75 oxides and nitrides, the value at 300 K was a median 1.0 times the measured one, and 0.7 to 1.6 for eight in ten. Such cells' Young's moduli average about a fifth under the measured ones, so the speeds are probably a tenth low.", "longitudinal_and_transverse_speeds_km_per_s": [4.51, 2.33], "at_300_k_w_per_m_k": 0.79, "at_high_temperature_w_per_m_k": 0.86}, "thermodynamics": {"method": "Our harmonic sums over the same r²SCAN+rVV10 modes of our DFT code, at constant volume.", "known_error": "They weren't checked against measurements. They leave out anharmonicity, expansion, the glass transition and the configurational entropy.", "heat_capacity_j_per_g_k": {"100 K": 0.125, "150 K": 0.177, "200 K": 0.216, "250 K": 0.245, "300 K": 0.265, "400 K": 0.291, "500 K": 0.306, "600 K": 0.314}, "vibrational_entropy_at_300_k_j_per_k_and_mole_of_atoms": 22.9, "zero_point_energy_mev_per_atom": 61.3}, "vibrations": {"method": "Our sums over the same harmonic r²SCAN+rVV10 modes and Allen–Feldman diffusivities of our DFT code, with the cells pooled. A participation ratio is 1 where all atoms share a mode's energy equally.", "known_error": "They weren't checked against measurements. In four cells of various glasses, VASP's wavenumbers agreed within about 5 cm⁻¹ (root mean square). So small a cell describes the lowest band poorly, and overstates a localised mode's participation ratio.", "columns": ["per cent of the modes", "their mean diffusivity in mm²/s", "per cent of the conductivity at 300 K", "their mean participation ratio at Γ", "per cent of the infrared intensity at Γ, by the Born charges of every cell"], "by_wavenumber_per_cm": {"0 to 50": [2.7, 0.713, 7.2, 0.18, 0.3], "50 to 100": [10.8, 0.458, 18.6, 0.26, 1.2], "100 to 150": [12.5, 0.387, 17.8, 0.28, 2.3], "150 to 200": [10.1, 0.315, 11.4, 0.32, 4.1], "200 to 250": [7.6, 0.198, 5.2, 0.3, 6.3], "250 to 300": [6.6, 0.237, 5.1, 0.27, 13.7], "300 to 350": [6.6, 0.29, 5.9, 0.27, 16.3], "350 to 400": [6.7, 0.314, 6.2, 0.29, 13.9], "400 to 450": [6.4, 0.335, 5.8, 0.29, 12.3], "450 to 500": [6.5, 0.312, 5.1, 0.28, 8.8], "500 to 550": [6.2, 0.298, 4.3, 0.26, 6.4], "550 to 600": [5.2, 0.3, 3.2, 0.26, 5.7], "600 to 650": [3.5, 0.264, 1.7, 0.23, 3.1], "650 to 700": [3.2, 0.258, 1.4, 0.2, 1.6], "700 to 750": [2.4, 0.18, 0.7, 0.13, 1.5], "750 to 800": [1.8, 0.104, 0.3, 0.09, 1.3], "800 to 850": [1.0, 0.054, 0.1, 0.05, 0.8], "850 to 900": [0.3, 0.027, 0.0, 0.02, 0.3]}}, "dielectric_response": {"method": "Perturbation theory in r²SCAN+rVV10 by our DFT code, on a shifted 2×2×2 mesh, with the ions' part from the harmonic modes at Γ. One soft mode can dominate that part in a cell, so these are medians over every cell.", "known_error": "These weren't themselves checked against measurements. In 356 oxide cells both constants were a median 2% above those of a method in VASP, whose static constant erred by about 25% against measured oxides. That one was 1.6 to 1.8 times too high for five of nine films with much La or Zr, and only 0.4 to 0.6 of the four highest measured constants, those of Nb₂O₅, SrTa₂O₆, LaLuO₃ and a bismuth borate.", "electronic_dielectric_constant": 5.42, "static_dielectric_constant": 25.7, "mean_born_charges_e": {"Hf": 4.65, "La": 4.28, "N": -3.29, "O": -2.69}}, "run_times": ["r²SCAN+rVV10 relaxation, perturbation theory with a field and Allen–Feldman sums in our DFT code, 6 runs (97 to 102 atoms): 896 to 1,112 s each on 16 vCPUs (AMD EPYC)."]}